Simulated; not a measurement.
{"formula": "CdIBr", "space_group": "P3m1", "property": "refractive index and optical absorption", "method": {"name": "r²SCAN with spin–orbit coupling, by independent particles, with the shift that would give HSE06's gap without the coupling, and without excitons, local fields or phonons", "program": "dft", "known_error": "In our tests it missed 15 measured gaps of compounds of Tl, Pb or Bi by 0.4 eV on average, mostly too low, and eight refractive indices were 4% too high."}, "notes": ["Each transition is smeared by 0.1 eV, which limits how well an onset is placed.", "Local fields would lower the index and the absorption most for light polarised perpendicular to its layers. In our tests on four layered semiconductors, that index less the one within the layers was 0.2 to 0.6 too high, so a large birefringence may be half the real one, and a small one many times too small or of the wrong sign.", "The onsets share the error of HSE06's gap. In our tests on 31 oxides and halides of Zn, Cd, Ga, In, Ge, Sn or Sb, HSE06's gap was nearly always narrower than the measured one, by 0.55 eV on average.", "The remaining notes are on the crystal's structure and ground state.", "The gap of a halide in r²SCAN+rVV10 is typically 25 to 35% too narrow, by our tests.", "With spin–orbit coupling a gap in r²SCAN+rVV10 is usually too narrow, so it needn't be nearer the real one than the gap without."], "structure": {"cell": {"a": 4.128, "c": 6.564}, "sites": [["Cd", "1a", 0, 0, 0], ["I", "1b", "1/3", "2/3", 0.2672], ["Br", "1c", "2/3", "1/3", 0.7687]], "relaxed_in": "r²SCAN+rVV10", "starting_structure": "a calculated one from the Alexandria database"}, "values": {"refractive_index_at_long_wavelengths": 2.14, "electronic_permittivity": 4.57, "refractive_index_at_589_nm": 2.23, "refractive_index_at_589_nm_by_polarisation": {"across c": 2.25, "along c": 2.19}, "birefringence_at_long_wavelengths": 0.045, "birefringence_at_589_nm": 0.053, "abbe_number": 16, "onset_of_direct_absorption_at_1_per_μm_eV": 3.28, "onset_above_band_gap_eV": 0.43, "onset_of_direct_absorption_at_10_per_μm_eV": 3.94, "direct_absorption_at_589_nm_per_μm": 0, "efficiency_of_an_ideal_solar_cell_0.5_μm_thick_by_direct_absorption_percent": 3.2}, "ground_state": {"method": "r²SCAN+rVV10", "program": "dft", "energy_above_hull_meV_per_atom": 16, "magnetic_order": "none"}, "notes_on_the_results": {"notes": ["Every transition is moved up by 0.45 eV, which without the coupling would make the least direct gap 3.23 eV, as in HSE06. The coupling narrows r²SCAN's least direct gap by 0.34 eV, to 2.44 eV, which the shift makes 2.89 eV. It narrows r²SCAN's band gap by 0.33 eV, and the same change turns the 3.18 eV in HSE06 into 2.85 eV.", "Direct absorption that is under 1 per μm, but can still matter in a thick piece, begins at the least direct gap of 2.89 eV.", "Some polarisation reaches 1 per μm at 3.15 eV, and at 3.35 eV all of them do, a spread of 0.19 eV. By axis, it is first reached at 3.15 eV across c and 3.35 eV along c.", "Up to 10 eV, the mean ε₂, smoothed by 0.1 eV, has peaks of 3.2 at 4.8 eV, 7.1 at 6.5 eV and 5.6 at 8.5 eV.", "Sunlight (AM1.5G) offers 2.7 mA/cm² above the band gap of 2.85 eV, of which a film 500 nm thick on a mirror, with no reflection at its front, absorbs 1.4. With only the radiative loss of a perfect absorber with that gap, a film's efficiency would be 3.2%.", "Without the coupling, by the same functional and shift, absorption would reach 1 per μm at 3.42 eV, which is 0.24 eV above its band gap of 3.18 eV; the spread between polarisations would be 0.40 eV; the index at 589 nm would be 2.22; the Abbe number would be 17.5; a film's efficiency would be 1.7%.", "The remaining notes are on the crystal's structure and ground state.", "Another structure of this formula, one from Alexandria in space group P2_1/m, lies 8 meV per atom below the crystal."]}, "run_times": {"this_property": ["r²SCAN single point, 2 runs (3 atoms): 3 s (144 k-points) and 8 s (450 k-points) on 4 vCPUs.", "r²SCAN single point with band energies, 2 runs (3 atoms, 144 k-points): 4 s (bands at 17 k-points) and 10 s (bands at 103 k-points) on 4 vCPUs (Intel Xeon).", "HSE06 single point with band energies (3 atoms, 144 k-points, bands at 2 k-points): 15 s on 16 vCPUs (Intel Xeon).", "r²SCAN+SOC single point with band energies (3 atoms, 144 k-points, with a search for the band edges over many further k-points): 8 s on 4 vCPUs (Intel Xeon).", "r²SCAN+SOC single point with independent-particle optics (3 atoms, 288 k-points, 36,000-point k-mesh for the optics, 80 bands): 6.9 min on 16 vCPUs (Intel Xeon).", "r²SCAN single point with independent-particle optics (3 atoms, 288 k-points, 36,000-point k-mesh for the optics, 40 bands): 97 s on 16 vCPUs (Intel Xeon).", "r²SCAN single point with independent-particle optics (3 atoms, 240 k-points, 40 bands, k·p interpolation between the k-points): 20 s on 4 vCPUs (Intel Xeon).", "Together these used 2.4 vCPU-hours."]}}